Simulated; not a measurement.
{"formula": "La2Fe3Al9", "space_group": "C2/c", "property": "relaxed structure and formation energy", "method": {"name": "r²SCAN", "program": "dft", "known_error": "On magnetic metals in our tests, it missed measured formation enthalpies by 0.08 eV per atom and volumes by 2% on average. Its competing phases and elements may have used any of our builds. Put on one zero, their energies agreed within 0.13 meV per atom in nine of ten, but about one magnetic run in fifty ended in another state."}, "notes": ["A learned potential took the relaxation's first steps, and DFT finished it. No distortion of lower symmetry was looked for, except any that an order of spins or orbitals brings, so the crystal may be unstable against one.", "The hull is built from a list of measured and predicted phases of these elements, in the same method. Most of those were relaxed by a learned potential and then loosely by DFT, which in a few left the potential's cell as it was.", "In our tests the cohesive energies of 22 transition metals missed by 0.4 eV per atom on average, and a compound carries its elements' errors in proportion.", "The states at the Fermi level are averaged over about 0.1 eV.", "A label such as Fe1 counts that element's sites, in the structure's order.", "The formation energy is relative to double hcp La, ferromagnetic bcc Fe and fcc Al.", "Our list of phases has no other structure of this formula, so none was compared.", "r²SCAN puts the magnetic metals Cr, Fe and Co too low in energy beside many of their compounds, so one that has been made can seem unstable, most of all where that element is among its competing phases. In our tests, the formation energies of CoSb, Co₂P, Zr₂Co, HfCo₂, FeGe, FeSi and Cr₃Si lay about 0.1 to 0.2 eV per atom above measured ones, but those of Pt's alloys with Cr or Fe (CrPt₃, FePt, FePt₃ and Fe₃Pt) lay about as far below.", "A non-collinear magnetic order, of which none was calculated, may be lower.", "r²SCAN can give a metal moments that are too large, or that the real one lacks, and can choose the wrong order."], "values": {"formation_energy_eV_per_atom": -0.295, "energy_above_hull_meV_per_atom": 94, "cohesive_energy_eV_per_atom": 4.16, "band_gap_eV": 0.0, "states_at_fermi_level_per_eV_per_atom": 0.48, "unenhanced_sommerfeld_coefficient_mJ_per_K2_per_mol_of_atoms": 1.13, "density_g_per_cm3": 4.67, "volume_Å3_per_atom": 17.48, "magnetic_order": "ferrimagnetic", "kind_of_order_is_decided_in_this_method": true, "net_moment_μB_per_formula_unit": 1.55, "dimensions_of_bonding": 3, "is_polar": false, "nearest_neighbours_Å": {"Fe–Al": 2.58, "Al–Al": 2.6, "La–Al": 3.1}, "neighbours": {"La": "11 Al at 3.10 to 3.26 Å and 6 Fe at 3.37 to 3.60 Å", "Fe1": "8 Al at 2.58 to 2.66 Å and 4 La (2 at 3.49 and 2 at 3.50 Å)", "Fe2": "8 Al at 2.59 to 2.68 Å and 1 La at 3.37 Å", "Al1 and Al4": "2 Fe at 2.61 to 2.66 Å, 8 Al at 2.71 to 3.25 Å and 2 La at 3.13 to 3.16 Å", "Al2": "3 Fe at 2.59 Å, 5 Al at 2.68 to 3.04 Å and 3 La (1 at 3.12 and 2 at 3.14 Å)", "Al3": "8 Al at 2.60 to 3.25 Å, 3 Fe (1 at 2.60, 1 at 2.61 and 1 at 2.62 Å) and 2 La at 3.26 Å", "Al5": "3 Fe (1 at 2.58, 1 at 2.62 and 1 at 2.68 Å), 5 Al at 2.69 to 2.96 Å and 3 La (1 at 3.10, 1 at 3.13 and 1 at 3.14 Å)"}, "lowest_mixture_of_other_formulas": [{"formula": "LaFe4Al8", "space_group": "I4/mmm", "share_of_atoms": 0.696, "formation_energy_eV_per_atom": -0.335, "structure_is_from": "the Materials Project"}, {"formula": "LaAl2", "space_group": "Fd-3m", "share_of_atoms": 0.161, "formation_energy_eV_per_atom": -0.541, "structure_is_from": "the Materials Project"}, {"formula": "LaAl3", "space_group": "P6_3/mmc", "share_of_atoms": 0.143, "formation_energy_eV_per_atom": -0.481, "structure_is_from": "the Materials Project"}], "energy_above_that_mixture_meV_per_atom": 94}, "structure": {"cell": {"a": 13.363, "b": 7.516, "c": 10.73, "beta": 114.75}, "sites": [["La", "8f", 0.17, 0.0798, 0.2468], ["Fe", "4c", 0.25, 0.25, 0], ["Fe", "8f", 0.0834, 0.2379, 0.5027], ["Al", "4e", 0, 0.3659, 0.25], ["Al", "8f", 0.0612, 0.0926, 0.9266], ["Al", "8f", 0.0938, 0.4186, 0.0386], ["Al", "8f", 0.1008, 0.3219, 0.7474], ["Al", "8f", 0.2211, 0.4173, 0.4353]], "relaxed_in": "r²SCAN", "before_relaxation": {"source": "a calculated one from the Alexandria database", "space_group": "C2/c", "cell": {"a": 13.2, "b": 7.498, "c": 10.703, "beta": 114.54}, "sites": [["La", "8f", 0.1698, 0.0822, 0.2485], ["Fe", "4c", 0.25, 0.25, 0], ["Fe", "8f", 0.0852, 0.2438, 0.5019], ["Al", "4e", 0, 0.3673, 0.25], ["Al", "8f", 0.0608, 0.087, 0.9314], ["Al", "8f", 0.0944, 0.4171, 0.0399], ["Al", "8f", 0.1025, 0.3169, 0.7471], ["Al", "8f", 0.224, 0.4173, 0.4362]]}}, "run_times": {"relaxation_and_ground_state": ["The learned potential PET-OMat, first guess at the structure, which DFT may not use (28 atoms): 7 s on 4 vCPUs (AMD EPYC).", "r²SCAN single point (28 atoms, 18 k-points, spin-polarised): 74 s on 4 vCPUs (Intel Xeon).", "r²SCAN single point, 29 runs: from 14 s (28 atoms, 72 k-points, light settings) to 1.8 min (28 atoms, 196 k-points, spin-polarised) on 16 vCPUs, summing to 24 min.", "r²SCAN relaxation, 3 runs (28 atoms, 100 k-points, spin-polarised, 6 steps): 73 s to 2.9 min each on 16 vCPUs (Intel Xeon), summing to 5.6 min.", "r²SCAN single point with band energies (28 atoms, 196 k-points, bands at 158 k-points, spin-polarised): 2.9 min on 16 vCPUs (Intel Xeon).", "Together these used 8.7 vCPU-hours."]}}